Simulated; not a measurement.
{"formula": "SrGa2O4", "space_group": "P2_1", "property": "point defect", "of": {"defect": "Eu on Sr's site", "site": ["Sr", "2a", 0.1964, 0, 0.0361]}, "method": {"name": "r²SCAN supercell at one k-point, searched from several starting structures in PBEsol, corrected for its size, and set against HSE06's band edges", "program": "VASP 6.6.1, with our DFT code for the band edges and the permittivity, and pydefect 0.10.1 for the correction", "known_error": "Levels of a 4f shell weren't checked against measurement, but in r²SCAN Eu's lay 1.1 and 2.9 eV nearer the valence band, in two crystals, than an empirical model of spectra puts them; formation energies were 0.5 eV off for Schottky and Frenkel pairs, nearly all in halides, and a like calculation of neutral oxygen vacancies was 0.8 eV off."}, "notes": ["Where Eu has a partly filled d or f shell, its levels are less sure, since r²SCAN misplaces such a shell. Spin–orbit coupling is left out, though it is strong in the f shell of Eu.", "The remaining notes are on the crystal's structure and ground state.", "The gap in r²SCAN is typically 20 to 30% too narrow, by our tests."], "caution": "Some of these results are doubtful; see the notes after them.", "structure": {"cell": {"a": 5.316, "b": 8.984, "c": 8.496, "beta": 93.77}, "sites": [["Sr", "2a", 0.1964, 0, 0.0361], ["Sr", "2a", 0.2459, 0.008, 0.49], ["Ga", "2a", 0.1927, 0.6756, 0.3242], ["Ga", "2a", 0.2239, 0.6726, 0.7159], ["Ga", "2a", 0.2694, 0.3449, 0.2024], ["Ga", "2a", 0.2942, 0.333, 0.8094], ["O", "2a", 0.0627, 0.7931, 0.852], ["O", "2a", 0.0894, 0.4841, 0.7298], ["O", "2a", 0.0961, 0.7361, 0.5201], ["O", "2a", 0.1165, 0.1568, 0.7898], ["O", "2a", 0.3419, 0.4925, 0.3469], ["O", "2a", 0.3694, 0.4075, 0.0103], ["O", "2a", 0.3944, 0.8293, 0.2699], ["O", "2a", 0.4293, 0.1685, 0.2643]], "relaxed_in": "r²SCAN", "starting_structure": "a guess, made by putting other elements into another crystal's structure, and relaxing or resizing it with learned potentials"}, "values": {"host_band_gap_eV": 4.81, "stable_charges": [1, 0], "transition_levels": [{"charges": "+1/0", "above_valence_band_eV": 2.97, "below_conduction_band_eV": 1.84}], "formation_energy_with_fermi_level_at_valence_band_top_eV": {"+2": -2.18, "+1": -2.63, "0": 0.34, "-1": 5.48}, "formation_energy_with_fermi_level_in_mid_gap_eV": -0.23, "growth_for_these_energies": {"favours_the_defect": "most", "chemical_potentials_from_elements_at_0_K_eV": {"Eu": -3.17, "Sr": -3.02}, "in_equilibrium_with": ["solid GaO from our own calculations", "solid Eu₂Ga₃O₇ (structure by analogy)"]}, "unpaired_electrons": {"+1": 6, "0": 7}, "capture_of_a_carrier": {"charge_before": 0, "captures": "hole", "zero_phonon_line_eV": 2.97, "relaxation_energy_eV": 0.71, "mean_phonon_energy_meV": 54, "huang_rhys_factor": 13.2, "classical_barrier_to_nonradiative_capture_eV": 1.79, "emission_peak_if_radiative_eV": 2.26, "emission_width_at_300_K_eV": 0.52}}, "ground_state": {"method": "r²SCAN", "program": "our DFT code", "energy_above_hull_meV_per_atom": 7, "magnetic_order": "none"}, "notes_on_the_results": {"notes": ["Charges from +3 to −1 were calculated, in a supercell of 56 atoms whose images lie 9.7 Å apart. There, at one mean-value k-point, away from Γ, VASP relaxed 18 defect structures with PBEsol, and then, with r²SCAN, the best at each charge that the defect held. A relaxation stops, often at its first step in the second functional, once it is predicted to gain under 4 meV more in the first or 8 meV in the second, and that gain is counted. One that runs out of steps may have up to 50 meV left. The size correction (after Kumagai and Oba) uses a static permittivity of 7.8 to 11.1 by axis. Of two sites it is on the one that is lowest at a charge of +1, by 0.13 eV in PBEsol. Its other charges were started only there, and on another site its levels may differ.", "Aligned by the mean electrostatic potential, HSE06's valence-band top lies 0.77 eV below r²SCAN's, and its conduction-band bottom 0.34 eV above r²SCAN's, whose gap is 3.70 eV with the supercell's settings. Unless it is said below, a deep level stays put while those edges move, so its depth changes by that edge's shift.", "No negative state was found to be stable in the gap (though the crossing (0/−1) lies only 0.34 eV inside the conduction band).", "At a charge of +1, with six unpaired electrons and 97% of the atoms' spin on one Eu, it has 6 O at 2.35 to 2.56 Å, where Sr had 6 O at 2.50 to 2.70 Å. At a charge of 0, with seven unpaired electrons and 97% of the atoms' spin on one Eu, it has 6 O at 2.47 to 2.67 Å, where Sr had 6 O at 2.50 to 2.70 Å.", "At a charge of 0 the defect can capture a hole from the valence-band top, which frees 2.97 eV. The atoms then move, by 1.7 amu^½ Å in mass-weighted distance, and give 0.71 eV to phonons, so the emission peaks at 2.26 eV. Of that relaxation, 0.38 eV is the correction for the cell's size, mostly for the ions' polarisation beyond it. The motion and its forces are only those within the cell. By the forces that set off that motion, the phonons' mean energy is 54 meV, and so the Huang–Rhys factor is 13. That makes the band 0.46 eV wide at half its height in the cold, and 0.52 eV at 300 K. The two states' parabolas cross 1.8 eV up, which is the classical barrier to capture without light. Any error in HSE06's gap passes into these energies. Stiff modes rule the phonons' mean energy, so the Huang–Rhys factor is a lower bound. This isn't the light of a transition within Eu's own d or f shells, which wasn't calculated. The hole is taken from its band's edge, though by this method it first traps itself in this crystal, by 1.02 eV, which would lower the zero-phonon line by as much. In our tests in GaN, this method's emission peaks were 0.15 to 0.9 eV too low.", "O₂ is taken as no richer than at 1000 K and 1 bar, and all else is at 0 K. With the Fermi level less than 2.63 eV above the valence-band top its energy is below zero, so it would form until it had pushed the Fermi level back.", "At a charge of +2, where it isn't stable, the last carriers may be the band's own, which only so small a cell holds near the defect. Each charge's spin was set by Hund's rule. Only the nearest neighbours are listed, so longer bonds may be left out. HSE06 often makes so wide a gap too narrow, by a few tenths of an eV or, in the widest, by over 2 eV, so levels may lie further from one edge or both than is given, and one just inside the true gap may be missed. The edges' error also passes into the formation energies of charged states, and of those with a shallow or localised carrier.", "The remaining notes are on the crystal's structure and ground state.", "The crystal lies 7 meV per atom above another structure of this formula, one from the Materials Project in space group P2_1/c."]}, "run_times": {"this_property": ["Our DFT code, r²SCAN single point (28 atoms, 24 k-points): 35 s on 4 vCPUs (Intel Xeon).", "Our DFT code, HSE06 single point (28 atoms, 16 k-points): 3.2 min on 16 vCPUs (Intel Xeon).", "Our DFT code, r²SCAN single point with band energies (28 atoms, 54 k-points, bands at 4 k-points): 11 s on 16 vCPUs (AMD EPYC).", "Our DFT code, r²SCAN DFPT Γ-point phonons, permittivity and Born charges with their ground state (28 atoms, 24 k-points, further k-points of its own for the field's response): 6.7 min on 16 vCPUs (Intel Xeon).", "pydefect, finite-size charge corrections, 21 runs: 1 to 3 s each on 4 vCPUs, summing to 41 s.", "Its runs, timed or not, include those on the perfect crystal, and any on an element, but not those behind its hull of competing phases."]}}